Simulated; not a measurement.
{"formula": "Rh3PtSn", "space_group": "P-1", "property": "electric field gradients and quadrupole couplings", "method": {"name": "r²SCAN", "program": "dft", "known_error": "These runs use the DFT code's usual PAW data, as the ground state did."}, "notes": ["The gradients are for atoms at rest. Vzz is the tensor's principal value of largest size. A site's number counts its element's sites in the structure's order.", "Spin–orbit coupling is left out, which can move the gradients at and beside Pt and Sn. In our tests it moved some heavy elements' by next to nothing, and Bi's in Bi₂Se₃ by over half.", "We haven't compared a gradient at Pt with measurement, so the known error doesn't cover it.", "The gradients are those of the magnetic state, whose order, uneven filling of the orbitals or slight distortion can give a site a gradient or an asymmetry that the structure's symmetry forbids. Where it makes a site's atoms differ, the largest is given.", "The remaining notes are on the crystal's structure and ground state.", "The magnetic orders were compared without spin–orbit coupling, which is strong on Rh, and can change which is lowest.", "r²SCAN can give a metal moments that are too large, or that the real one lacks, and can choose the wrong order."], "caution": "Some of these results are doubtful; see the notes after them.", "values": {"sites": {"Rh1": {"Vzz_1e21_V_per_m2": 5.37, "asymmetry": 0.49}, "Rh2": {"Vzz_1e21_V_per_m2": -3.33, "asymmetry": 0.73}, "Rh3": {"Vzz_1e21_V_per_m2": -2.66, "asymmetry": 0.4}, "Rh4": {"Vzz_1e21_V_per_m2": -2.19, "asymmetry": 0.92}, "Pt": {"Vzz_1e21_V_per_m2": 4.94, "asymmetry": 0.64, "Vzz_axis": "along its bonds to Rh and Sn"}, "Sn": {"Vzz_1e21_V_per_m2": 6.65, "asymmetry": 0.98}}}, "structure": {"cell": {"a": 4.724, "b": 5.513, "c": 6.354, "alpha": 76.38, "beta": 74.41, "gamma": 75.93}, "sites": [["Rh", "1a", 0, 0, 0], ["Rh", "1c", 0, 0.5, 0], ["Rh", "2i", 0.2016, 0.2922, 0.601], ["Rh", "2i", 0.404, 0.1135, 0.1958], ["Pt", "2i", 0.1895, 0.8053, 0.6158], ["Sn", "2i", 0.3899, 0.6155, 0.2155]], "relaxed_in": "r²SCAN", "starting_structure": "a calculated one from the Alexandria database"}, "ground_state": {"method": "r²SCAN", "program": "dft", "energy_above_hull_meV_per_atom": 56, "magnetic_order": "ferromagnetic"}, "notes_on_the_results": {"notes": ["By Löwdin's projections in the DFT code, Pt's d orbitals hold 8.91 electrons, and dxy + dx²−y² − (dxz + dyz)/2 − dz² is +0.03, with z along the axis of Vzz. These counts move charge from anions to cations, so they compare only between sites with like neighbours, and to about 0.03 electron. A positive imbalance makes Vzz more positive, but uneven p orbitals, which aren't counted, often outweigh it.", "The gradient at Pt is what is left of large parts that cancel.", "At Rh1, Rh2, Rh3, Rh4 and Sn, a coarser mesh of k-points may change the gradient by up to a quarter, or by 0.04 × 10²¹ V/m² where it is small.", "Where the asymmetry is near 1, Vzz's sign and axis say little."]}, "run_times": {"this_property": ["r²SCAN single point with electric field gradients (10 atoms, 2,574 k-points, spin-polarised): 6.9 min on 60 vCPUs (Intel Xeon).", "r²SCAN single point with electric field gradients on a coarser k-mesh as a check (10 atoms, 1,260 k-points, spin-polarised): 4.4 min on 16 vCPUs (Intel Xeon).", "r²SCAN single point (10 atoms, 616 k-points, spin-polarised): 1.9 min on 16 vCPUs (Intel Xeon).", "Together these used 8.5 vCPU-hours."]}}